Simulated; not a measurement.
{"formula": "CaHfTi2O7", "space_group": "P-1", "property": "point defect", "of": {"defect": "Ti on Hf's site", "site": ["Hf", "2i", 0.4993, 0.7551, 0.9739]}, "method": {"name": "r²SCAN supercell at one k-point, searched from several starting structures in PBEsol, relaxed in VASP, given its energies by single points in our DFT code, corrected for its size, and set against HSE06's band edges", "program": "VASP 6.6.1 for the supercells' structures, with our DFT code for their energies, our DFT code for the band edges and the permittivity, and pydefect 0.10.1 for the correction", "known_error": "This sort of defect wasn't checked systematically, but donors' levels deeper than 0.1 eV were 0.4 eV from measured ones on average, and anion vacancies' 0.6 eV; formation energies were 0.5 eV off for Schottky and Frenkel pairs, nearly all in halides, and a like calculation of neutral oxygen vacancies was 0.8 eV off. All those tests but the oxygen vacancies' had VASP's energies for the supercells, and not our DFT code's. The cells weren't relaxed again in our DFT code, which would usually change the energies only slightly. A capture's relaxation and emission peak are more sensitive to that."}, "notes": ["Where Ti has a partly filled d or f shell, its levels are less sure, since r²SCAN misplaces such a shell.", "The remaining notes are on the crystal's structure and ground state.", "In a wide-gap oxide of Ti, V, Nb, Ta, Mo or W, the gap in r²SCAN is typically 0 to 15% below the measured edge of absorption, by our tests."], "structure": {"cell": {"a": 7.188, "b": 7.216, "c": 11.335, "alpha": 81.03, "beta": 80.87, "gamma": 60.64}, "sites": [["Ca", "2i", 0.0002, 0.2451, 0.0095], ["Ca", "2i", 0.2527, 0.4995, 0.4998], ["Hf", "2i", 0.2544, 0.9989, 0.4756], ["Hf", "2i", 0.4993, 0.7551, 0.9739], ["Ti", "2i", 0.0838, 0.4774, 0.2531], ["Ti", "2i", 0.1272, 0.8768, 0.2454], ["Ti", "2i", 0.3589, 0.6341, 0.7475], ["Ti", "2i", 0.374, 0.1287, 0.7515], ["O", "2i", 0.0381, 0.882, 0.4178], ["O", "2i", 0.0666, 0.2226, 0.7858], ["O", "2i", 0.0775, 0.838, 0.7825], ["O", "2i", 0.1111, 0.3256, 0.4015], ["O", "2i", 0.1655, 0.3927, 0.1032], ["O", "2i", 0.2111, 0.8764, 0.0706], ["O", "2i", 0.2444, 0.4458, 0.7219], ["O", "2i", 0.2991, 0.5553, 0.2784], ["O", "2i", 0.3397, 0.9248, 0.2933], ["O", "2i", 0.3774, 0.1166, 0.5823], ["O", "2i", 0.3798, 0.705, 0.5734], ["O", "2i", 0.3808, 0.1247, 0.9207], ["O", "2i", 0.3841, 0.5344, 0.9163], ["O", "2i", 0.4438, 0.8353, 0.792]], "relaxed_in": "r²SCAN", "starting_structure": "a guess, made by putting other elements into another crystal's structure, and relaxing or resizing it with learned potentials"}, "values": {"host_band_gap_eV": 4.63, "stable_charges": null, "transition_levels": [{"charges": "+4/0", "above_valence_band_eV": null, "below_conduction_band_eV": null}], "formation_energy_with_fermi_level_at_valence_band_top_eV": {"+4": null, "+3": null, "+2": null, "0": 0.26}, "formation_energy_with_fermi_level_in_mid_gap_eV": 0.26, "growth_for_these_energies": {"favours_the_defect": "most", "chemical_potentials_from_elements_at_0_K_eV": {"Ti": -1.95, "Hf": -3.42}, "in_equilibrium_with": ["solid CaTi₂O₅ (structure by analogy)", "solid TiO₂ from the Materials Project"]}, "opposite_growth": {"chemical_potentials_from_elements_at_0_K_eV": {"Ti": -7.88, "Hf": -9.21}, "in_equilibrium_with": ["solid HfO₂ from the Materials Project", "solid CaTiO₃ from the Materials Project"], "adds_to_formation_energy_eV": 0.14}}, "ground_state": {"method": "r²SCAN", "program": "our DFT code", "energy_above_hull_meV_per_atom": 0, "magnetic_order": "none"}, "notes_on_the_results": {"notes": ["Charges from +4 to −2 were calculated, in a supercell of 132 atoms whose images lie 12.4 Å apart. There, at one mean-value k-point, away from Γ, VASP relaxed 23 defect structures with PBEsol, and then, with r²SCAN, the best at each charge that the defect held. A relaxation stops, often at its first step in the second functional, once it is predicted to gain under 4 meV more in the first or 8 meV in the second, and that gain is counted. One that runs out of steps may have up to 50 meV left. The size correction (after Kumagai and Oba) uses a static permittivity of 37 to 56 by axis. Of two sites it is on the one that is lowest at a charge of 0, by 0.15 eV in PBEsol. Its other charges were started only there, and on another site its levels may differ.", "Aligned by the mean electrostatic potential, HSE06's valence-band top lies 0.68 eV below r²SCAN's, and its conduction-band bottom 0.56 eV above r²SCAN's, whose gap is 3.39 eV with the supercell's settings. These values leave out spin–orbit coupling, which hardly changes the ground state's gap. Unless it is said below, a deep level stays put while those edges move, so its depth changes by that edge's shift.", "The formation energies and levels are from single points in our DFT code with r²SCAN, at the same k-point, on the structures that VASP relaxed: the perfect cell's and the defect's at charges of +4, +3, +2, +1 and 0, and also as the trapped hole distorts it. The elements' energies are our DFT code's too, as the chemical potentials are. The structures, the spins, the orbitals that decide which states count and the relaxation that follows a capture are VASP's. So are r²SCAN's own gap and band edges above, and the energy by which the perfect crystal traps a carrier, which therefore compares only roughly with the energies here.", "At a charge of 0, it has 6 O at 1.85 to 2.52 Å, where Hf had 7 O at 2.02 to 2.37 Å (of which 1 O is now 2.77 Å away). At a charge of +4, it has 6 O at 1.84 to 2.01 Å, where Hf had 7 O at 2.02 to 2.37 Å (of which 1 O is now 3.80 Å away), and lies 0.5 Å off the site, and 2 O atoms have moved 1.0 Å off their sites, and two O have formed a bond of 1.48 Å.", "At a charge of +2 it or the atoms near it can rearrange, but the best such structure that was found didn't come out stable: it has 6 O at 1.88 to 1.99 Å, where Hf had 7 O at 2.02 to 2.37 Å (of which 1 O is now 3.22 Å away), and lies 0.5 Å off the site, and 2 O atoms have moved 0.7 to 0.8 Å off their sites, and two O have formed a bond of 1.49 Å.", "With the Fermi level at the valence-band top, the formation energy is −0.75 eV at a charge of +1. By these runs that charge is never stable.", "O₂ is taken as no richer than at 1000 K and 1 bar, and all else is at 0 K. With the Fermi level near enough to the valence-band top its energy is below zero, so it would form until it had pushed the Fermi level back.", "By this method, but for the move of the valence-band top to HSE06's, the last hole at a charge of +4 is bound hardly more deeply, if at all, than one that traps itself in the perfect crystal, which gains 0.81 eV with its self-interaction avoided. So it may belong or pass to the host, and that charge may not be stable. An electron that might trap itself beside it wasn't sought. This Ti has no valence electron left to give once the defect's charge is 0, so at +4 the further holes are on the host's atoms. Only the nearest neighbours are listed, so longer bonds may be left out. In such a compound of Ti, HSE06's gap may be too wide as well as too narrow, and the levels' depths err with it. The edges' error also passes into the formation energies of charged states, and of those with a shallow or localised carrier.", "With two or more holes, this defect may have a lower structure than the search found, since the atoms around it can then bond or move in more ways than were tried. So the values that this is likeliest to change aren't given, and the others are for the structures that were found."]}, "run_times": {"this_property": ["Our DFT code, r²SCAN single point (44 atoms, 24 k-points): 7 s on 16 vCPUs (AMD EPYC).", "Our DFT code, HSE06 single point with band energies (44 atoms, 12 k-points, bands at 5 k-points): 4.2 min on 16 vCPUs (AMD EPYC).", "Our DFT code, r²SCAN single point with band energies (44 atoms, 48 k-points, bands at 4 k-points): 13 s on 16 vCPUs (AMD EPYC).", "Our DFT code, r²SCAN DFPT Γ-point phonons, permittivity and Born charges with their ground state (44 atoms, 24 k-points, further k-points of its own for the field's response): 12 min on 16 vCPUs (Intel Xeon).", "pydefect, finite-size charge corrections, 35 runs: 2 to 4 s each on 4 vCPUs, summing to 88 s.", "Our DFT code, r²SCAN single point, 7 runs (132 atoms, 1 k-point): from 67 s to 6.6 min (spin-polarised, charged cell) on 4 vCPUs (Intel Xeon), summing to 19 min.", "Our DFT code, r²SCAN single point with band energies (44 atoms, 48 k-points, bands at 13 k-points): 6.5 min on 4 vCPUs (Intel Xeon).", "Its runs, timed or not, include those on the perfect crystal, and any on an element, but not those behind its hull of competing phases."]}}